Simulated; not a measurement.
{"formula": "PbVO3Cl", "space_group": "Pnma", "property": "relaxed structure and ground state", "method": {"name": "revPBE+D3", "program": "dft", "in_general": "The crystal is relaxed with density functional theory in a plane-wave PAW code, using revPBE+D3, with spin. That is revPBE, a GGA functional, with the D3(BJ) correction for dispersion forces. DFT starts from a learned potential's guess (PET-MAD or PET-OMat) where that lies near the starting structure, and from the starting structure too where the guess goes far. A few collinear magnetic orders are tried wherever a moment survives, and the relaxation keeps the starting symmetry unless such an order lowers it. All this is at 0 K, for perfectly ordered crystals, without zero-point energy, spin–orbit coupling or a Hubbard U.", "caveats": ["Spin–orbit coupling, which is left out, may narrow this gap. In our tests on 186 insulators with lead, pooled over methods from PBE and r²SCAN to hybrids and G₀W₀, it took 0.3 eV off the gap in the median, and up to 1.4."]}, "structure": {"cell": {"a": 10.086, "b": 5.28, "c": 7.242}, "sites": [["Pb", "4c", 0.1713, 0.25, 0.1099], ["V", "4c", 0.0277, 0.25, 0.5691], ["O", "4c", 0.1405, 0.25, 0.7283], ["O", "8d", 0.0887, 0.0067, 0.3871], ["Cl", "4c", 0.3942, 0.25, 0.4463]], "relaxed_in": "revPBE+D3", "starting_structure": "a measured one from the Crystallography Open Database", "before_relaxation": {"space_group": "Pnma", "cell": {"a": 10.022, "b": 5.287, "c": 7.171}, "sites": [["Pb", "4c", 0.1701, 0.25, 0.1154], ["V", "4c", 0.0274, 0.25, 0.5681], ["O", "4c", 0.1401, 0.25, 0.7284], ["O", "8d", 0.0892, 0.0084, 0.3867], ["Cl", "4c", 0.3951, 0.25, 0.447]]}}, "values": {"volume_Å3_per_atom": 16.07, "density_g_per_cm3": 5.88, "formation_energy_eV_per_atom": -1.838, "band_gap_eV": 2.13, "least_direct_gap_eV": 2.23, "magnetic_order": "none"}, "measured": ["Measured at 153 K: a = 10.022 Å, b = 5.287 Å and c = 7.171 Å (Sahin and Emirdag-Eanes, Zeitschrift für Kristallographie - New Crystal Structures 222, 159, 2007; COD 8102966). The relaxed volume is 1.5% larger. In the measured cell, the relaxed fractional coordinates put every atom within 0.05 Å of its measured place."], "notes_on_the_results": {"notes": ["Relaxed PbVO₃Cl: space group Pnma, 24 atoms in the primitive cell, 16.07 Å³ per atom, 5.88 g/cm³", "Neighbours: Pb has 3 O (2 at 2.52 and 1 at 2.78 Å) and 4 Cl (1 at 2.82, 2 at 2.97 and 1 at 3.31 Å) [4 more O at 3.21 to 3.36 Å]. V has 5 O (1 at 1.62, 2 at 1.82 and 2 at 1.94 Å) [VO₅ square pyramid]. O1 has 1 V at 1.62 Å and 1 Pb at 2.78 Å (V–O–Pb 142°). O2 has 2 V at 1.82 and 1.94 Å (100° apart) and 1 Pb at 2.52 Å. Cl has 4 Pb (1 at 2.82, 2 at 2.97 and 1 at 3.31 Å). The shortest V–V distance is 2.88 Å and Pb–V 3.63 Å.", "The strongest bonds, judged by their lengths, form layers, and the shortest contact between those is Pb–O at 3.21 Å.", "DFT ends in this structure both from the starting structure and from a learned potential's guess.", "Formation energy: −1.838 eV per atom, from fcc Pb (space group Fm-3m), bcc V (space group Im-3m), O₂ molecules and Cl₂ molecules.", "Magnetism: no moments survive from a start with parallel spins.", "Band gap (revPBE+D3): 2.13 eV, indirect, from the zone-boundary point k = (0, 0.5, 0.5) to the zone-boundary point k = (0.5, 0, 0.5). The least direct gap is 2.23 eV, at a point near k = (0.13, 0, 0). Spin–orbit coupling, which is left out, may narrow this gap. In our tests on 186 insulators with lead, pooled over methods from PBE and r²SCAN to hybrids and G₀W₀, it took 0.3 eV off the gap in the median, and up to 1.4. Here k is in the reciprocal axes of the conventional cell."]}, "run_times": {"this_calculation": ["The learned potential PET-OMat, first guess at the structure, which DFT may not use (24 atoms): 11 s on 4 vCPUs (AMD EPYC).", "revPBE+D3 single point, 2 runs (24 atoms, 36 k-points, spin-polarised): 29 to 30 s each on 4 vCPUs (AMD EPYC).", "revPBE+D3 relaxation, 2 runs (24 atoms): 7 s (108 k-points, 2 steps) and 13 s (36 k-points, 9 steps) on 16 vCPUs (AMD EPYC).", "revPBE+D3 relaxation, 2 runs (24 atoms, 16 k-points): 15 s (6 steps) and 20 s (4 steps) on 4 vCPUs.", "revPBE+D3 single point with band energies, 2 runs (24 atoms, 36 k-points): 7 s (bands at 65 k-points) and 8 s (bands at 47 k-points) on 16 vCPUs (AMD EPYC).", "revPBE+D3 single point with band energies (24 atoms, 36 k-points, bands at 16 k-points): 12 s on 4 vCPUs (AMD EPYC).", "s-dftd3, D3 dispersion energies at several volumes (24 atoms): 1 s on 4 vCPUs (AMD EPYC).", "Together these used 17 vCPU-minutes."]}}